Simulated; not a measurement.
{"formula": "Ti0.75Sc0.25B2", "space_group": "P6/mmm", "property": "random alloy", "of": {"alloy": "Ti1-xScxB2", "x": 0.25}, "method": {"name": "r²SCAN on a special quasirandom cell of 60 atoms, at 0 K and without the entropy of mixing", "program": "The DFT code, and icet 4.0 for the arrangement", "known_error": "We have no test on such alloys, and in our tests on eight alloys of two metals, the mixing energy missed the measured or fitted one by 17 meV per atom on average, and by 48 in Cu–Au."}, "notes": ["Neither end member was found to have moments, and the cell was calculated without spin.", "The distances are means over each shared site's 12 nearest atoms.", "Our list of phases has no other structure of this formula, so none was compared."], "structure": {"cell": {"a": 3.05, "c": 3.299}, "sites": [[{"Ti": 0.75, "Sc": 0.25}, "1a", 0, 0, 0], ["B", "2d", "1/3", "2/3", 0.5]], "relaxed_in": "r²SCAN", "starting_structure": "one between the relaxed TiB2 and ScB2, both begun in the structure of TiB2, which is a measured one from the Crystallography Open Database"}, "values": {"mixing_energy_meV_per_atom": 8.5, "interaction_parameter_eV_per_shared_site": 0.136, "formation_energy_eV_per_atom": -1.054, "density_g_per_cm3": 4.29, "volume_Å3_per_atom": 8.86, "volume_above_vegards_law_percent": -0.2, "mean_nearest_neighbour_distances_Å": {"Ti–B": 2.41, "Sc–B": 2.43}}, "ground_state": {"method": "r²SCAN", "program": "dft", "energy_above_hull_meV_per_atom": 8}, "notes_on_the_results": {"notes": ["The mixing energy takes the end members on the cell's own k-points, and would be 8.6 meV per atom with them on their usual meshes. In our tests on small cells of metals, the k-points left errors of up to 4 meV per atom in the mixing energy.", "The structure is the supercell's average, in TiB2's symmetry, and the atoms lie up to 0.06 Å from its sites. A learned potential took the relaxation's first steps, and DFT finished it.", "The formation energy is relative to hcp Sc (ferromagnetic in r²SCAN, unlike the real metal; the moments lower it by about 40 meV per atom), ω-Ti (lower in r²SCAN than its usual form) and α-rhombohedral B."]}, "run_times": {"this_property": ["r²SCAN single point, 10 runs (3 atoms): from 3 s (448 k-points, spin-polarised) to 28 s (3,600 k-points) on 4 vCPUs, summing to 76 s.", "r²SCAN single point (60 atoms, 180 k-points): 1.7 min on 16 vCPUs (AMD EPYC).", "r²SCAN relaxation, 4 runs (3 atoms): from 4 s (12×12×12 k-mesh, 6 steps) to 20 s (10,164 k-points, 7 steps) on 4 vCPUs, summing to 40 s.", "r²SCAN relaxation (60 atoms, 100 k-points, 5 steps): 2.0 min on 16 vCPUs (AMD EPYC).", "r²SCAN single point with band energies, 2 runs (3 atoms): 4 s (2,028 k-points, bands at 580 k-points) and 5 s (1,617 k-points, bands at 500 k-points) on 4 vCPUs.", "The learned potential PET-MAD, first guess at the structure, which DFT may not use (3 atoms): 13 s on 4 vCPUs (AMD EPYC).", "The learned potential PET-MAD, relaxations of the shaken end members, with the choice of their supercell (60 atoms): 20 s on 4 vCPUs (Intel Xeon).", "icet and the learned potential PET-MAD, search for a special quasirandom structure, and its relaxation to start DFT from (60 atoms): 23 s on 4 vCPUs (Intel Xeon).", "Together these used 71 vCPU-minutes.", "Its runs, timed or not, include those on its pure end members."]}}